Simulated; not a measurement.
{"series": "A molecule breaks one of a surface atom's bonds (the etchant: Cl₂; the proton's relay: none; the surface: Ge(111), with one F on each top Ge atom; the site: 1; the atom's end groups at first: F; the kind of bond: one to the solid; the earlier steps' gas: F₂)", "what_changes": "the number of earlier steps on that atom", "about": "These values are gathered from the members' own records, and the series may have further members that aren't given here. A pair of members is compared in the methods that have both. The methods disagree on it if two put it in opposite orders, each by more than any stated margin, and it's otherwise too close to tell if one is within that margin. Signs are counted likewise. A percentage is null where the mean size is within the margin. Agreement between methods doesn't show that they're right.", "quantities": [{"quantity": "the reaction energy, in eV", "methods_and_checks": ["Plane-wave PAW DFT on slabs in the DFT code, with no zero-point terms. A learned potential proposed the structures, r²SCAN+rVV10 converged them, and any other method is a single point on those. Where 17 saddles from the same search were set against experiments, mostly for small molecules on silicon and metals, r²SCAN+rVV10's energy from the gas was off by 0.38 eV on average (70% of their mean size), and too low in 16. Against seven measured activation energies of eliminations from silanes, halodisilanes and germanes in the gas, r²SCAN+rVV10 with zero-point terms was off by 0.18 eV on average (8%), and missed our mark on the changes between like reactions (0.28 eV off, or about 100% of their mean size). On those molecules ωB97M-V (7%) and CCSD(T) (5%) met our marks. The highest step of one atom's removal didn't predict the measured activation energies of eight whole etches of Si and SiO₂, and missed our mark. Three of those, all by halogens or their atoms, had a stage for which no path to a stable product was found, and the other five were off by 0.8 eV on average (about 80%). RPBE has no dispersion term, so can put a state that dispersion binds, as it does a large adsorbed molecule, far too high. The methods' agreement is therefore also counted without it."], "members": [{"member": "0, (*Ge)₃GeF, bond to *Ge (a back bond)", "note": "Its own record lists a doubt. A search for the etchant's first reaction there has a record of its own. It's to the lowest product found. In the lowest product Cl74 bridges Ge39 and Ge46, which the equation doesn't show. In the lowest product one of the etchant's atoms bridges two others.", "r²SCAN+rVV10": -0.66, "HSE06-D3(BJ)": -0.36, "rev-vdW-DF2": -0.44, "RPBE": 0.52, "ωB97M-V": -0.43}, {"member": "1, (*Ge)₂GeF₂, bond to *Ge (a back bond)", "note": "Its own record lists a doubt. A search for the etchant's first reaction there has a record of its own. In the surface before the step F74 lies 1.8 Å under Ge46, where it may not get directly from the gas. It's to the lowest product found, which is at another bond or site than the path. The path's own is -1.70 eV in r²SCAN+rVV10. In the lowest product one of the etchant's atoms bridges two others.", "r²SCAN+rVV10": -1.87, "HSE06-D3(BJ)": -1.57, "rev-vdW-DF2": -1.62, "RPBE": -0.79, "ωB97M-V": -1.69}, {"member": "2, (*Ge)GeF₃, bond to *Ge (a back bond)", "note": "Its own record lists a doubt. A search for the etchant's first reaction there has a record of its own. In the surface before the step F76 lies 2.4 Å under Ge46, where it may not get directly from the gas. Earlier steps left its group in a pit, and the value includes the relief of any strain there.", "r²SCAN+rVV10": -2.32, "HSE06-D3(BJ)": -2.34, "rev-vdW-DF2": -2.18, "RPBE": -2.57, "ωB97M-V": -2.31}], "agreement": {"margin": 0.03, "all methods but RPBE": {"on_each_member's_sign": {"agree": 3, "disagree": 0}, "on_each_pair's_order": {"agree": 3, "disagree": 0}}, "all methods": {"on_each_member's_sign": {"agree": 2, "disagree": 1}, "on_each_pair's_order": {"agree": 3, "disagree": 0}}, "HSE06-D3(BJ) against r²SCAN+rVV10": {"on_each_member's_sign": {"agree": 3, "disagree": 0}, "on_each_pair's_order": {"agree": 3, "disagree": 0}, "mean_difference": 0.193, "mean_absolute_difference_as_percent_of_the_mean_size": 12.8, "mean_absolute_difference_in_changes_between_members_as_percent_of_their_mean_size": 19.3}, "rev-vdW-DF2 against r²SCAN+rVV10": {"on_each_member's_sign": {"agree": 3, "disagree": 0}, "on_each_pair's_order": {"agree": 3, "disagree": 0}, "mean_difference": 0.203, "mean_absolute_difference_as_percent_of_the_mean_size": 12.6, "mean_absolute_difference_in_changes_between_members_as_percent_of_their_mean_size": 6.6}, "ωB97M-V against r²SCAN+rVV10": {"on_each_member's_sign": {"agree": 3, "disagree": 0}, "on_each_pair's_order": {"agree": 3, "disagree": 0}, "mean_difference": 0.14, "mean_absolute_difference_as_percent_of_the_mean_size": 8.7, "mean_absolute_difference_in_changes_between_members_as_percent_of_their_mean_size": 13.3}, "RPBE against r²SCAN+rVV10": {"on_each_member's_sign": {"agree": 2, "disagree": 1}, "on_each_pair's_order": {"agree": 3, "disagree": 0}, "mean_difference": 0.67, "mean_absolute_difference_as_percent_of_the_mean_size": 51.8, "mean_absolute_difference_in_changes_between_members_as_percent_of_their_mean_size": 86.1}}}]}